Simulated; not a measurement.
{"formula": "Mn2FeGaO6", "space_group": "P1", "property": "orbital make-up of the electronic states", "method": {"name": "r²SCAN+U (U = 1.7 eV on Mn and 2.5 eV on Fe), with Löwdin's projections of the states", "program": "our DFT code", "known_error": "In our tests on eleven compounds of Cr to Ni, VASP's U, which acts on other orbitals than our DFT code's, gave the d states 1 to 9 points more of the valence edge, in one made the lowest empty state another band's, and moved the d states' centre up by up to 0.4 eV and the anion's p down by up to 0.6 in the five where those were compared, while another choice of orbitals often changes a share by 10 to 60% of itself."}, "notes": ["Our DFT code projects the states on free atoms' orbitals, made orthogonal by Löwdin's method, and our own script averages over energy, so counts and shares are approximate.", "A shell's centre is the mean energy of the middle 80% of its filled states, over all its element's atoms, and its marks are the means around their 10% and 90% points. Its count includes its share of the bonds, so a formally empty shell has one too.", "What a shell has below the lowest energy that is counted, as in the 2s bands of N, O and F, is left out, so its count can be short.", "Energies are from the valence-band top, and states are counted down to −12 eV, or −17 for Ga 4s. A shell may have gaps between its marks, so its centre is a mean and needn't be a level. Weight in a distant band can pull a mark far out, and the centre too.", "The U lowers the filled states of the shell that it acts on and raises the empty ones, so these figures depend on its size.", "The shares of the highest filled and the lowest empty state are means over any states that are degenerate with them. Those within 0.3 eV can differ, since a flatter band nearby can outweigh that state.", "The rest of the states lies in shells that aren't named, such as most elements' outer s, or in no orbital, as between the atoms. Most metals' empty p shells aren't projected on, so their neighbours' counts and shares take in part of that weight.", "The remaining notes are on the crystal's structure and ground state.", "In our tests on oxides, the gap in r²SCAN with a U missed measured ones by 0.5 eV on average, and was about as often too wide as too narrow.", "r²SCAN+U can choose the wrong magnetic order, or give one to a crystal that really has none."], "caution": "The crystal's structure or ground state is in some doubt; see the notes after the results.", "structure": {"cell": {"a": 5.02, "b": 5.072, "c": 5.347, "alpha": 64.99, "beta": 62.2, "gamma": 60.46}, "sites": [["Mn", "1a", 0, 0, 0], ["Mn", "1a", 0.4987, 0.4999, 0.4978], ["Fe", "1a", 0.7085, 0.7131, 0.8799], ["Ga", "1a", 0.1969, 0.2099, 0.3847], ["O", "1a", 0.1105, 0.4174, 0.685], ["O", "1a", 0.2822, 0.9218, 0.191], ["O", "1a", 0.3997, 0.7957, 0.7041], ["O", "1a", 0.592, 0.2897, 0.208], ["O", "1a", 0.807, 0.0916, 0.7152], ["O", "1a", 0.8877, 0.5823, 0.2224]], "relaxed_in": "r²SCAN+U (U = 1.7 eV on Mn and 2.5 eV on Fe)", "starting_structure": "a calculated one from the Alexandria database"}, "values": {"filled_shells": {"Mn 3d": {"electrons_per_atom": 4.9, "centre_eV": -4.22, "lower_mark_eV": -6.5, "upper_mark_eV": -1.5}, "Fe 3d": {"electrons_per_atom": 5.7, "centre_eV": -6.69, "lower_mark_eV": -8.0, "upper_mark_eV": -2.7}, "Ga 4s": {"electrons_per_atom": 0.5, "centre_eV": -7.17, "lower_mark_eV": -8.4, "upper_mark_eV": -3.9}, "Ga 4p": {"electrons_per_atom": 0.7, "centre_eV": -5.37, "lower_mark_eV": -7.3, "upper_mark_eV": -2.9}, "O 2p": {"electrons_per_atom": 5.1, "centre_eV": -4.1, "lower_mark_eV": -6.9, "upper_mark_eV": -1.9}}, "shares_within_0.3_eV_of_the_valence_band_top_percent": {"O 2p": 50, "Mn 3d": 40, "Fe 3d": 5, "the rest": 4}, "shares_within_0.3_eV_of_the_conduction_band_bottom_percent": {"Mn 3d": 49, "O 2p": 29, "Fe 3d": 13, "Ga 4p": 1, "the rest": 7}, "shares_of_the_highest_filled_state_percent": {"O 2p": 51, "Mn 3d": 39, "Fe 3d": 6, "the rest": 4}, "shares_of_the_lowest_empty_state_percent": {"Mn 3d": 54, "O 2p": 28, "Fe 3d": 9, "Ga 4p": 1, "the rest": 8}, "other_spins_edge_below_the_valence_band_top_eV": 1.31, "other_spins_edge_above_the_conduction_band_bottom_eV": 2.38, "top_and_bottom_have_opposite_spins": false}, "ground_state": {"method": "r²SCAN+U", "program": "our DFT code", "energy_above_hull_meV_per_atom": 43, "magnetic_order": "ferrimagnetic"}, "notes_on_the_results": {"notes": ["The remaining notes are on the crystal's structure and ground state.", "The electrons with a U may settle in several states, and this is the lowest that a search found in this cell."]}, "run_times": {"this_property": ["Our DFT code, r²SCAN+U single point with density of states (10 atoms, 7×7×7 k-mesh, 2,184-point k-mesh for the density of states, spin-polarised): 5.0 min on 16 vCPUs (AMD EPYC)."]}}